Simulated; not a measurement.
{"formula": "Y2NiPdO6", "space_group": "P2_1/c", "property": "electronic permittivity and Born charges", "method": {"name": "HSE06 perturbation theory, with the ions held, on the structure from r²SCAN+U (U = 2.4 eV on Ni), in its magnetic order", "program": "dft", "known_error": "In our tests of HSE06 on 15 magnetic insulators, beside four in which it gave no value or didn't finish, the electronic permittivity was typically 6% from the measured one, and no crystal's mean error was much over 10%, except in two compounds of Eu, whose values were 20 and 51% too high."}, "notes": ["The indices and the reflectance, at normal incidence, hold well below the gap and above the vibrations, and the polarisability is by Clausius and Mossotti's relation. A single permittivity is a mean over directions, and the single index and the reflectance follow from the mean electronic permittivity. The principal indices are listed lowest first, and the birefringence is their spread.", "Tensors have x along a and y in the plane of a and b, and a Born tensor is that of the atom at its site's listed position, with a row for each direction of the field. An element's sites are numbered in the structure's order.", "The structure's stability wasn't tested in HSE06.", "The remaining notes are on the crystal's structure and ground state.", "In our tests on oxides of divalent Mn or Ni, the gap in r²SCAN with a U was mostly too narrow, by up to 1.8 eV.", "r²SCAN+U can choose the wrong magnetic order, or give one to a crystal that really has none."], "structure": {"cell": {"a": 5.266, "b": 5.668, "c": 9.22, "beta": 124.71}, "sites": [["Y", "4e", 0.2261, 0.0774, 0.7492], ["Ni", "2a", 0, 0, 0], ["Pd", "2d", 0.5, 0, 0.5], ["O", "4e", 0.1304, 0.1909, 0.442], ["O", "4e", 0.2568, 0.6972, 0.4399], ["O", "4e", 0.371, 0.044, 0.2512]], "relaxed_in": "r²SCAN+U (U = 2.4 eV on Ni)", "starting_structure": "a calculated one from the Alexandria database"}, "values": {"electronic_permittivity": 5.86, "refractive_index": 2.42, "principal_refractive_indices": [2.384, 2.409, 2.465], "birefringence": 0.081, "reflectance_below_the_gap": 0.172, "electronic_polarisability_Å3_per_formula_unit": 16.7, "electronic_permittivity_tensor": [[5.8, 0, 0.03], [0, 6.08, 0], [0.03, 0, 5.69]], "born_charges_e": [{"site": "Y", "mean": 3.91, "tensor": [[3.99, 0.2, 0.31], [0.34, 4.05, 0.11], [-0.17, 0.57, 3.7]]}, {"site": "Ni", "mean": 2.35, "tensor": [[2.19, 0.36, -0.48], [-0.4, 2.55, 0.09], [0.51, 0.31, 2.3]]}, {"site": "Pd", "mean": 2.9, "tensor": [[2.8, 0.3, 0.29], [-0.17, 3.0, -0.16], [-0.38, -0.15, 2.91]]}, {"site": "O1", "mean": -2.16, "tensor": [[-2.5, 0.5, -0.14], [0.59, -2.21, 0.17], [-0.13, -0.04, -1.76]]}, {"site": "O2", "mean": -2.22, "tensor": [[-1.98, -0.67, -0.42], [-0.46, -2.97, -0.56], [-0.24, -0.31, -1.72]]}, {"site": "O3", "mean": -2.15, "tensor": [[-2.0, 0.32, 0.34], [0.42, -1.64, 0.24], [0.48, 0.19, -2.82]]}]}, "ground_state": {"method": "r²SCAN+U", "program": "dft", "energy_above_hull_meV_per_atom": 4, "magnetic_order": "antiferromagnetic"}, "run_times": {"this_property": ["HSE06 single point (40 atoms, 12 k-points, spin-polarised): 88 s on 16 vCPUs (AMD EPYC).", "HSE06 DFPT permittivity and Born charges with their ground state (40 atoms, 12 k-points, further k-points of its own for the field's response, spin-polarised): 11 min on 32 vCPUs (AMD EPYC).", "Together these used 6.2 vCPU-hours."]}}